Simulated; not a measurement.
{"formula": "CaCoF6", "space_group": "R-3", "property": "magnetic ordering temperature, exchange couplings and magnons", "method": {"name": "r²SCAN+U (U = 2.3 eV on Co) fit to collinear orders' energies, with a classical Monte Carlo", "program": "The DFT code and UppASD 6.0.2", "known_error": "On oxides and fluorides with a U it was mostly too low, and came within a quarter of the measured ordering temperature for 7 of 9 in our first test but only 1 of 11 in a second, where it gave 0.1 to 2 times the measured one, and it was far too high for a ferromagnetic iodide."}, "notes": ["These values belong to the calculated collinear order, which may well not be the real one, and another order would have others.", "The couplings are from the energies of collinear orders, with the relaxed crystal held. 18 runs were made, in cells of up to 32 atoms. The k-meshes have 24 to 49 points.", "The model leaves out anisotropy, which can hold a collinear order against a small gain.", "The Curie–Weiss temperature is much rougher than an ordering temperature, and can have the wrong sign where couplings compete.", "A coupling's neighbours are the number of such pairs that an atom of its first site has, on average.", "With the same couplings, quantum spins S would have mean-field and Curie–Weiss temperatures (S + 1)/S times as large as these classical ones.", "With a U the couplings and magnons may still be too strong. Classical spins order too low, which can hide that in the temperature.", "The remaining notes are on the crystal's structure and ground state.", "In our tests on five chlorides and bromides, the gap in r²SCAN with a U was up to 1.5 eV too narrow. We have tested no fluoride, whose gap may be several eV too narrow.", "r²SCAN+U can choose the wrong magnetic order, or give one to a crystal that really has none."], "caution": "Some of these results are doubtful; see the notes after them.", "structure": {"cell": {"a": 5.105, "c": 13.934}, "sites": [["Ca", "3a", 0, 0, 0], ["Co", "3b", 0, 0, 0.5], ["F", "18f", -0.0097, 0.2807, 0.5737]], "relaxed_in": "r²SCAN+U (U = 2.3 eV on Co)", "starting_structure": "a calculated one from the Materials Project"}, "values": {"curie_temperature_K": null, "mean_field_temperature_K": null, "curie_weiss_temperature_K": -0.61, "model_keeps_the_order": false, "magnon_bandwidth_meV": null, "mean_spins_with_what_they_induce_μB": {"Co": 1.0}, "chief_couplings": [{"pair": "Co–Co", "distance_Å": 5.1, "neighbours": 6, "J_meV": -0.03}, {"pair": "Co–Co", "distance_Å": 5.5, "neighbours": 6, "J_meV": 0.01}, {"pair": "Co–Co", "distance_Å": 7.5, "neighbours": 6, "J_meV": 0.0}, {"pair": "Co–Co", "distance_Å": 8.84, "neighbours": 6, "J_meV": 0.0}]}, "ground_state": {"method": "r²SCAN+U", "program": "dft", "energy_above_hull_meV_per_atom": 0, "magnetic_order": "ferromagnetic", "kind_of_order_is_decided_in_this_method": false}, "notes_on_the_results": {"notes": ["They are fitted to E = −Σ J e·e over pairs of unit vectors, so a positive J favours parallel spins. There are 6 couplings, out to 9.1 Å, which take in those of longer bonds. Of the couplings, 2 are too small to tell from none, and taken as none. The fit misses the energies by 0.00 meV per spin, where those energies span 0.17 meV per spin. One of the orders lies 0.13 meV per spin below the calculated order.", "All of one atom's couplings add up to: Co −0.16 meV.", "Cooled in UppASD, the model ends in a spiral with a period of about 7.8 Å, 0.13 meV per spin below this order. In that state the Co–Co pairs at 5.10 Å that are parallel in this order have a mean cosine of −0.48, and the Co–Co pairs at 5.50 Å that are parallel in this order have a mean cosine of +0.12.", "In a classical Monte Carlo (UppASD) the cooled state orders at 0.13 K, against 0.39 K in mean field. Since that state isn't the collinear order that was calculated, neither of its temperatures is given as a value.", "The remaining notes are on the crystal's structure and ground state.", "The magnetic order is undecided, since the lowest states are too close to rank with confidence.", "The gap depends on the order: in r²SCAN+U and on the same k-points, another state, with opposed spins and no net moment, has a gap that is 0.14 eV wider."]}, "run_times": {"this_property": ["r²SCAN+U single point, 2 runs (16 atoms, 49 k-points, spin-polarised): 10 to 11 s each on 4 vCPUs (AMD EPYC).", "r²SCAN+U single point, 16 runs (spin-polarised): from 7 s (16 atoms, 48 k-points) to 22 s (32 atoms, 24 k-points) on 16 vCPUs (AMD EPYC), summing to 3.6 min.", "UppASD, classical Heisenberg Monte Carlo temperature scan with the model's ground state (1 spin and 12 couplings per cell, supercells of some thousands of spins): 20 s on 16 vCPUs (Intel Xeon).", "Together these used 65 vCPU-minutes."]}}